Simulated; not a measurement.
{"subject": "A step of wet etching: the Si–N bond of SiF₃–N(CH₃)₂, attacked in water by OH⁻, with 3 further water molecules", "context": "The cluster is a free molecule that stands for one site of SiCN, with no lattice to hold it. The etchant is met in TMAH, KOH and ammonia baths. Clusters and etchants are crossed systematically, so this needn't be a workable etch, and one step's rate isn't a film's etch rate.", "cluster_smiles": "C[N:2](C)[Si:1](F)(F)F", "etchant_smiles": "[OH-:3]", "numbered_atoms": "1 is the centre, 2 leaves it, and 3 or an atom like it attacks. Protons on N, O, S and halogens are free to move, so the names are of the starting forms.", "total_charge": -1, "method": {"search": "A learned potential (OrbMol-v2), with a correction for the solvent that we fitted to DFT, searched at random for the complexes, intermediates and saddles, with protons passing directly or by way of the other molecules. It kept only paths on which the named etchant breaks the named bond, though a water may bind the centre too, and which leave the cluster's other bonds whole. So an attack by another of the molecules, on another bond or on a capping group may be faster. Most of that search ran on a quicker network that we taught to copy the potential, which then refined the lowest. All structures are closed shells, so no path by way of radicals, or of the solid's own electrons and holes, was searched.", "structures_and_vibrations": "B3LYP-D4 in PySCF, in a C-PCM continuum of water with SMD's radii (but at least 2 Å for metals), then converged the lowest candidates, followed each saddle downhill to both its ends by relaxations in short steps, and gave the vibrations, by differences of its forces. Its basis is def2-SVP on H to F, and def2-TZVP on heavier atoms without the main groups' f functions, with diffuse functions on N, chalcogens and halogens. Every structure, vibration and energy here is from DFT or beyond. ", "energies": "Final energies are single points by PySCF, in the def2-TZVPD basis with density fitting, in SMD's continuum of water at 25 °C, with SMD18's radii for Br and I and at least 2 Å for each metal. Elements past Kr have def2's scalar-relativistic core potentials, and there is no other relativity, no spin–orbit coupling and no counterpoise correction. The second continuum is C-PCM, with 1.2 times the van der Waals radii (1.32 Å for H, and at least 2.4 Å for metals) and no surface tensions. The values in a vacuum are on the same structures. There most ions with two or more negative charges don't bind their last electrons, which only the basis holds in. CCSD(T) is a composite estimate of its basis limit in a vacuum, with ωB97M-V's solvation energy added: Hartree–Fock in quadruple zeta, MP2's correlation extrapolated from triple and quadruple zeta (both by PySCF), and Psi4's DLPNO-CCSD(T) less its local MP2 in triple zeta, with its normal cut-offs, but for a tight one on pairs and looser ones on triples. The bases are jun-cc-pV(n+d)Z for H, B to F and Al to Cl, cc-pwCVnZ for the d block, and aug-cc-pwCVnZ less its highest diffuse shell for the heavier p block, with core potentials from Cu on. The d block's outer cores and the heavier p block's d shells are correlated, and other cores are frozen. On 14 small reactions of ours, the local approximation was 0.014 eV (0.6% of their mean size) from canonical CCSD(T) on average, and at most 0.04 eV (3%), and bound every complex a little too weakly.", "charges_and_bond_orders": "Charges, Wiberg's bond orders (both in intrinsic atomic orbitals) and frontier levels are ωB97M-V's in SMD. Atoms are numbered by their lines in that point's own structure, and angles are in degrees.", "free_energies": "A free energy adds to each method's energy the zero-point and thermal terms of a rigid rotor and harmonic oscillator, with Grimme's free-rotor entropy for soft modes, at 1 mol/L. Each state is the lowest arrangement that was found for it, with no symmetry number or entropy of conformers, so values are for one bond. Changes of conformer and of hydrogen bonds, the moves of protons away from an intermediate's centre or within the reactants' and products' complexes, and a metal's uptake of water are all taken to be fast.", "barriers_and_rates": "The barrier is the largest rise in free energy along the path, from the separate reactants, their complex, or any intermediate that is reached before that rise's top. B3LYP-D4, with estimated thermal terms, judges which minima off the path are so reached. But where such a minimum seemed deep enough to raise the barrier, and its way in lay within about 30 kJ/mol of that top, ωB97M-V at 25 °C settles it for all methods. Every method's barrier is along the path that is lowest by ωB97M-V, which needn't be its own lowest. Rates are Eyring's, with no tunnelling or recrossing. The continuum is that of pure water at 25 °C at every temperature, which is a rough stand-in for a hot or concentrated bath, and its own entropy is counted in the energy. Bringing molecules together costs a gas's entropy here, so a barrier from the separate reactants probably grows too fast with temperature, by roughly 15 kJ/mol in 100 K, and these rates give no reliable activation energy."}, "known_errors": "These calculations missed their check against measurements, in every method. On 31 measured rates of molecules in water, ωB97M-V's barriers are 13 kJ/mol (17%) off on average, which is over a hundredfold in rate. It orders 49 of 53 clearly different pairs of molecules' rates rightly, but its differences are about as far off as the measured ones are large. Against 19 etch rates of Si, Ge and their compounds, each taken as one site's barrier, it's 27 kJ/mol (30%) off, and orders only 16 of 21 clear pairs rightly, so it doesn't predict selectivities. Its 22 activation energies are 30 kJ/mol (51%) too low on average. No molecule tested an oxidation, fluoride's attack on Si, or any bond of Si or Ge but Si–O, and nothing tested HfO₂, ZrO₂, a low-k film or any III–V compound but AlN. For Si–N bonds, ωB97M-V's barriers are 38 kJ/mol (40%) too low on average against six etch rates of silicon nitride, and they wrongly make it faster than silica in dilute HF. Water's own path also runs in such a bath, so a barrier above water's doesn't mean that this etchant slows the step. In our own tests, three new searches in place of the one, with an earlier and less thorough way of following them up, moved 102 barriers by 4 kJ/mol (6%) on average, 13 of them by over 10, and by at most 26. Converging and vibrating the structures again in a triple-zeta basis on every atom moved 21 smaller cases' barriers by 1.2 kJ/mol (1.4%) on average, and by at most 4. The forces leave out the grid's response. Adding it, on a finer grid, moved 34 structures' free energies by 0.3 kJ/mol on average (0.4% of a typical barrier), and by at most 3.", "separate_reactants": {"about": "The zero of every level is the cluster alone at 1 mol/L, and the etchant together with its waters at 1 mol/L, each in the continuum.", "cluster": {"centre": "Si4", "centre's_charge": 2.07, "centre's_neighbours": [{"atoms": "Si4–N2", "group": "N(C)(C), which leaves", "length_ang": 1.66, "bond_order": 0.86, "charge": -0.74, "hydrogen_bonds_accepted": 0}, {"atoms": "Si4–F5", "group": "F", "length_ang": 1.602, "bond_order": 0.64, "charge": -0.58, "hydrogen_bonds_accepted": 0, "angle_from_the_leaving_atom": 117}, {"atoms": "Si4–F6", "group": "F", "length_ang": 1.594, "bond_order": 0.65, "charge": -0.57, "hydrogen_bonds_accepted": 0, "angle_from_the_leaving_atom": 112}, {"atoms": "Si4–F7", "group": "F", "length_ang": 1.594, "bond_order": 0.65, "charge": -0.57, "hydrogen_bonds_accepted": 0, "angle_from_the_leaving_atom": 112}], "highest_filled_eV": -9.391, "lowest_empty_eV": 0.84}, "etchant_with_its_waters": {"molecules": "OH⁻ + 3 H₂O", "highest_filled_eV": -9.85}}, "mechanism": "associative: the centre takes a new group, and the bond breaks afterwards", "lowest_path_found": [{"point": "the reactants' complex", "molecules": "SiC₂H₆NF₃ + OH⁻ + 3 H₂O", "free_energy_at_25_C_kJ_per_mol": {"ωB97M-V": 35.4, "PBE0-D3(BJ)": 36.0, "r²SCAN-D4": 32.0, "LC-ωPBE-D3(BJ)": 38.3, "CCSD(T)": 37.3, "ωB97M-V in C-PCM": 43.3}, "energy_without_thermal_terms_by_ωB97M-V_kJ_per_mol": -21.7, "centre": "Si4", "centre's_charge": 2.06, "centre's_neighbours": [{"atoms": "Si4–N2", "group": "N(C)(C), which leaves", "length_ang": 1.67, "bond_order": 0.83, "charge": -0.73, "hydrogen_bonds_accepted": 1}, {"atoms": "Si4–F5", "group": "F", "length_ang": 1.599, "bond_order": 0.65, "charge": -0.57, "hydrogen_bonds_accepted": 0, "angle_from_the_leaving_atom": 117}, {"atoms": "Si4–F6", "group": "F", "length_ang": 1.591, "bond_order": 0.66, "charge": -0.57, "hydrogen_bonds_accepted": 0, "angle_from_the_leaving_atom": 111}, {"atoms": "Si4–F7", "group": "F", "length_ang": 1.589, "bond_order": 0.66, "charge": -0.56, "hydrogen_bonds_accepted": 0, "angle_from_the_leaving_atom": 111}]}, {"point": "saddle 1", "what": "Between the two ends of its descents, Si4–O11 forms and H24 moves from O11 to O10.", "unstable_mode_per_cm": "81i", "that_mode_mostly_changes": ["Si4–O11"], "free_energy_at_25_C_kJ_per_mol": {"ωB97M-V": 42.6, "PBE0-D3(BJ)": 48.5, "r²SCAN-D4": 40.7, "LC-ωPBE-D3(BJ)": 49.0, "CCSD(T)": 49.3, "ωB97M-V in C-PCM": 46.7}, "energy_without_thermal_terms_by_ωB97M-V_kJ_per_mol": -19.4, "centre": "Si4", "centre's_charge": 2.02, "centre's_neighbours": [{"atoms": "Si4–N2", "group": "N(C)(C), which leaves", "length_ang": 1.67, "bond_order": 0.83, "charge": -0.72, "hydrogen_bonds_accepted": 0}, {"atoms": "Si4–F5", "group": "F", "length_ang": 1.625, "bond_order": 0.6, "charge": -0.6, "hydrogen_bonds_accepted": 0, "angle_from_the_leaving_atom": 106}, {"atoms": "Si4–F6", "group": "F", "length_ang": 1.597, "bond_order": 0.65, "charge": -0.57, "hydrogen_bonds_accepted": 0, "angle_from_the_leaving_atom": 116}, {"atoms": "Si4–F7", "group": "F", "length_ang": 1.605, "bond_order": 0.64, "charge": -0.57, "hydrogen_bonds_accepted": 0, "angle_from_the_leaving_atom": 122}, {"atoms": "Si4–O11", "group": "OH₂", "length_ang": 2.582, "bond_order": 0.13, "charge": -0.82, "hydrogen_bonds_accepted": 0, "angle_from_the_leaving_atom": 84}], "other_changing_bonds": [{"atoms": "O10–H24", "length_ang": 1.551, "bond_order": 0.2}, {"atoms": "O11–H24", "length_ang": 1.028, "bond_order": 0.66}]}, {"point": "intermediate 1", "what": "an adduct", "molecules": "SiC₂H₇NOF₃⁻ + 3 H₂O", "free_energy_at_25_C_kJ_per_mol": {"ωB97M-V": -54.2, "PBE0-D3(BJ)": -43.8, "r²SCAN-D4": -51.3, "LC-ωPBE-D3(BJ)": -47.9, "CCSD(T)": -50.6, "ωB97M-V in C-PCM": -55.1}, "energy_without_thermal_terms_by_ωB97M-V_kJ_per_mol": -135.4, "centre": "Si4", "centre's_charge": 1.94, "centre's_neighbours": [{"atoms": "Si4–N2", "group": "N(C)(C), which leaves", "length_ang": 1.758, "bond_order": 0.7, "charge": -0.7, "hydrogen_bonds_accepted": 1}, {"atoms": "Si4–F5", "group": "F", "length_ang": 1.736, "bond_order": 0.47, "charge": -0.63, "hydrogen_bonds_accepted": 1, "angle_from_the_leaving_atom": 92}, {"atoms": "Si4–F6", "group": "F", "length_ang": 1.652, "bond_order": 0.58, "charge": -0.61, "hydrogen_bonds_accepted": 0, "angle_from_the_leaving_atom": 119}, {"atoms": "Si4–F7", "group": "F", "length_ang": 1.695, "bond_order": 0.51, "charge": -0.65, "hydrogen_bonds_accepted": 0, "angle_from_the_leaving_atom": 94}, {"atoms": "Si4–O11", "group": "OH", "length_ang": 1.687, "bond_order": 0.69, "charge": -0.89, "hydrogen_bonds_accepted": 1, "angle_from_the_leaving_atom": 122}]}, {"point": "saddle 2", "what": "Between the two ends of its descents, H23 moves from O11 to N2.", "unstable_mode_per_cm": "884i", "that_mode_mostly_changes": ["O11–H23", "N2–H23"], "free_energy_at_25_C_kJ_per_mol": {"ωB97M-V": -40.1, "PBE0-D3(BJ)": -36.4, "r²SCAN-D4": -49.3, "LC-ωPBE-D3(BJ)": -39.0, "CCSD(T)": -34.5, "ωB97M-V in C-PCM": -41.7}, "energy_without_thermal_terms_by_ωB97M-V_kJ_per_mol": -108.3, "centre": "Si4", "centre's_charge": 1.97, "centre's_neighbours": [{"atoms": "Si4–N2", "group": "NH(C)(C), which leaves", "length_ang": 1.822, "bond_order": 0.57, "charge": -0.59, "hydrogen_bonds_accepted": 0}, {"atoms": "Si4–F5", "group": "F", "length_ang": 1.653, "bond_order": 0.59, "charge": -0.6, "hydrogen_bonds_accepted": 0, "angle_from_the_leaving_atom": 119}, {"atoms": "Si4–F6", "group": "F", "length_ang": 1.697, "bond_order": 0.51, "charge": -0.65, "hydrogen_bonds_accepted": 0, "angle_from_the_leaving_atom": 94}, {"atoms": "Si4–F7", "group": "F", "length_ang": 1.71, "bond_order": 0.49, "charge": -0.66, "hydrogen_bonds_accepted": 0, "angle_from_the_leaving_atom": 89}, {"atoms": "Si4–O10", "group": "OH", "length_ang": 1.655, "bond_order": 0.75, "charge": -0.94, "hydrogen_bonds_accepted": 0, "angle_from_the_leaving_atom": 116}], "other_changing_bonds": [{"atoms": "N2–H23", "length_ang": 1.246, "bond_order": 0.46}, {"atoms": "O11–H23", "length_ang": 1.272, "bond_order": 0.39}]}, {"point": "intermediate 2", "what": "an adduct", "molecules": "SiC₂H₈NOF₃ + OH⁻ + 2 H₂O", "free_energy_at_25_C_kJ_per_mol": {"ωB97M-V": -56.9, "PBE0-D3(BJ)": -52.6, "r²SCAN-D4": -64.4, "LC-ωPBE-D3(BJ)": -55.2, "CCSD(T)": -53.5, "ωB97M-V in C-PCM": -57.9}, "energy_without_thermal_terms_by_ωB97M-V_kJ_per_mol": -129.9, "centre": "Si4", "centre's_charge": 1.98, "centre's_neighbours": [{"atoms": "Si4–N2", "group": "NH(C)(C), which leaves", "length_ang": 1.997, "bond_order": 0.41, "charge": -0.49, "hydrogen_bonds_accepted": 0}, {"atoms": "Si4–F5", "group": "F", "length_ang": 1.643, "bond_order": 0.58, "charge": -0.61, "hydrogen_bonds_accepted": 0, "angle_from_the_leaving_atom": 85}, {"atoms": "Si4–F6", "group": "F", "length_ang": 1.641, "bond_order": 0.58, "charge": -0.61, "hydrogen_bonds_accepted": 0, "angle_from_the_leaving_atom": 86}, {"atoms": "Si4–F7", "group": "F", "length_ang": 1.687, "bond_order": 0.54, "charge": -0.64, "hydrogen_bonds_accepted": 0, "angle_from_the_leaving_atom": 171}, {"atoms": "Si4–O9", "group": "OH", "length_ang": 1.614, "bond_order": 0.83, "charge": -0.99, "hydrogen_bonds_accepted": 0, "angle_from_the_leaving_atom": 94}]}, {"point": "saddle 3", "what": "Between the two ends of its descents, H22 moves from O10 to O8 and H23 moves from O11 to O10.", "unstable_mode_per_cm": "866i", "that_mode_mostly_changes": ["O10–H22", "O8–H22"], "free_energy_at_25_C_kJ_per_mol": {"ωB97M-V": -51.1, "PBE0-D3(BJ)": -48.5, "r²SCAN-D4": -62.5, "LC-ωPBE-D3(BJ)": -49.5, "CCSD(T)": -46.7, "ωB97M-V in C-PCM": -51.8}, "energy_without_thermal_terms_by_ωB97M-V_kJ_per_mol": -121.2, "centre": "Si4", "centre's_charge": 1.98, "centre's_neighbours": [{"atoms": "Si4–N2", "group": "NH(C)(C), which leaves", "length_ang": 1.983, "bond_order": 0.43, "charge": -0.49, "hydrogen_bonds_accepted": 0}, {"atoms": "Si4–F5", "group": "F", "length_ang": 1.645, "bond_order": 0.57, "charge": -0.59, "hydrogen_bonds_accepted": 1, "angle_from_the_leaving_atom": 87}, {"atoms": "Si4–F6", "group": "F", "length_ang": 1.64, "bond_order": 0.58, "charge": -0.6, "hydrogen_bonds_accepted": 0, "angle_from_the_leaving_atom": 86}, {"atoms": "Si4–F7", "group": "F", "length_ang": 1.683, "bond_order": 0.54, "charge": -0.64, "hydrogen_bonds_accepted": 0, "angle_from_the_leaving_atom": 172}, {"atoms": "Si4–O11", "group": "OH", "length_ang": 1.621, "bond_order": 0.81, "charge": -0.96, "hydrogen_bonds_accepted": 0, "angle_from_the_leaving_atom": 94}], "other_changing_bonds": [{"atoms": "O8–H22", "length_ang": 1.199, "bond_order": 0.45}, {"atoms": "O10–H22", "length_ang": 1.224, "bond_order": 0.42}, {"atoms": "O10–H23", "length_ang": 1.534, "bond_order": 0.2}, {"atoms": "O11–H23", "length_ang": 1.029, "bond_order": 0.64}]}, {"point": "intermediate 3", "what": "an adduct", "molecules": "SiC₂H₇NOF₃⁻ + 3 H₂O", "free_energy_at_25_C_kJ_per_mol": {"ωB97M-V": -77.9, "PBE0-D3(BJ)": -68.7, "r²SCAN-D4": -78.9, "LC-ωPBE-D3(BJ)": -75.3, "CCSD(T)": -76.5, "ωB97M-V in C-PCM": -73.7}, "energy_without_thermal_terms_by_ωB97M-V_kJ_per_mol": -150.7, "centre": "Si4", "centre's_charge": 1.95, "centre's_neighbours": [{"atoms": "Si4–N2", "group": "NH(C)(C), which leaves", "length_ang": 2.056, "bond_order": 0.37, "charge": -0.48, "hydrogen_bonds_accepted": 0}, {"atoms": "Si4–F5", "group": "F", "length_ang": 1.645, "bond_order": 0.57, "charge": -0.61, "hydrogen_bonds_accepted": 0, "angle_from_the_leaving_atom": 84}, {"atoms": "Si4–F6", "group": "F", "length_ang": 1.696, "bond_order": 0.53, "charge": -0.64, "hydrogen_bonds_accepted": 0, "angle_from_the_leaving_atom": 169}, {"atoms": "Si4–F7", "group": "F", "length_ang": 1.645, "bond_order": 0.57, "charge": -0.61, "hydrogen_bonds_accepted": 0, "angle_from_the_leaving_atom": 84}, {"atoms": "Si4–O11", "group": "O", "length_ang": 1.59, "bond_order": 0.91, "charge": -1.05, "hydrogen_bonds_accepted": 3, "angle_from_the_leaving_atom": 92}]}, {"point": "held point 1", "what": "No lower saddle was found for this part, in which Si4–N2 breaks. In its place this is the structure relaxed with N2–Si4 held apart, from which DFT falls to the bonded side when it's let go.", "force_left_on_that_bond_eV_per_ang": 0.09, "free_energy_at_25_C_kJ_per_mol": {"ωB97M-V": -62.3, "PBE0-D3(BJ)": -54.1, "r²SCAN-D4": -63.1, "LC-ωPBE-D3(BJ)": -51.4, "CCSD(T)": -60.8, "ωB97M-V in C-PCM": -68.2}, "energy_without_thermal_terms_by_ωB97M-V_kJ_per_mol": -130.3, "centre": "Si4", "centre's_charge": 2.02, "centre's_neighbours": [{"atoms": "Si4–N2", "group": "NH(C)(C), which leaves", "length_ang": 2.967, "bond_order": 0.07, "charge": -0.51, "hydrogen_bonds_accepted": 0}, {"atoms": "Si4–F5", "group": "F", "length_ang": 1.61, "bond_order": 0.61, "charge": -0.59, "hydrogen_bonds_accepted": 0, "angle_from_the_leaving_atom": 74}, {"atoms": "Si4–F6", "group": "F", "length_ang": 1.629, "bond_order": 0.59, "charge": -0.61, "hydrogen_bonds_accepted": 0, "angle_from_the_leaving_atom": 167}, {"atoms": "Si4–F7", "group": "F", "length_ang": 1.61, "bond_order": 0.61, "charge": -0.59, "hydrogen_bonds_accepted": 0, "angle_from_the_leaving_atom": 73}, {"atoms": "Si4–O11", "group": "O", "length_ang": 1.556, "bond_order": 1.04, "charge": -1.09, "hydrogen_bonds_accepted": 2, "angle_from_the_leaving_atom": 82}]}, {"point": "the products' complex", "molecules": "SiH₂O₂F₃⁻ + C₂H₇N + 2 H₂O", "free_energy_at_25_C_kJ_per_mol": {"ωB97M-V": -116.7, "PBE0-D3(BJ)": -109.7, "r²SCAN-D4": -119.3, "LC-ωPBE-D3(BJ)": -112.8, "CCSD(T)": -113.4, "ωB97M-V in C-PCM": -121.3}, "energy_without_thermal_terms_by_ωB97M-V_kJ_per_mol": -194.7, "centre": "Si4", "centre's_charge": 1.98, "centre's_neighbours": [{"atoms": "Si4–N2", "group": "NH(C)(C), which leaves", "length_ang": 3.798, "bond_order": 0, "charge": -0.49, "hydrogen_bonds_accepted": 1}, {"atoms": "Si4–F5", "group": "F", "length_ang": 1.723, "bond_order": 0.49, "charge": -0.66, "hydrogen_bonds_accepted": 0}, {"atoms": "Si4–F6", "group": "F", "length_ang": 1.703, "bond_order": 0.5, "charge": -0.66, "hydrogen_bonds_accepted": 0}, {"atoms": "Si4–F7", "group": "F", "length_ang": 1.651, "bond_order": 0.58, "charge": -0.61, "hydrogen_bonds_accepted": 0}, {"atoms": "Si4–O9", "group": "OH", "length_ang": 1.654, "bond_order": 0.73, "charge": -0.93, "hydrogen_bonds_accepted": 1}, {"atoms": "Si4–O11", "group": "OH", "length_ang": 1.685, "bond_order": 0.67, "charge": -0.9, "hydrogen_bonds_accepted": 1}], "imaginary_modes_counted_as_real_per_cm": ["2i"]}], "barrier": {"at_25_C_kJ_per_mol": {"ωB97M-V": 42.6, "PBE0-D3(BJ)": 48.5, "r²SCAN-D4": 40.7, "LC-ωPBE-D3(BJ)": 49.0, "CCSD(T)": 49.3, "ωB97M-V in C-PCM": 46.7}, "range_over_the_methods_kJ_per_mol": 8.6, "that_range_as_percent_of_ωB97M-V's_barrier": 20, "by_ωB97M-V_it_runs": "from the separate reactants to saddle 1", "its_parts_by_ωB97M-V_kJ_per_mol": {"energy_in_a_vacuum": -47.3, "the_continuum": 27.9, "zero_point_energy": 7.5, "thermal_enthalpy": -0.9, "minus_T_times_entropy": 55.3}, "the_same_rise_by_the_structures'_B3LYP-D4_kJ_per_mol": 42.8}, "rates": [{"celsius": 25, "barrier_by_ωB97M-V_kJ_per_mol": 42.6, "log10_of_the_rate_per_second_with_1_mol_per_L_of_etchant": {"ωB97M-V": 5.3, "PBE0-D3(BJ)": 4.3, "r²SCAN-D4": 5.7, "LC-ωPBE-D3(BJ)": 4.2, "CCSD(T)": 4.2, "ωB97M-V in C-PCM": 4.6}, "log10_of_the_dilute_rate_constant_from_the_separate_reactants_by_ωB97M-V_L_per_mol_s": 5.3}, {"celsius": 80, "barrier_by_ωB97M-V_kJ_per_mol": 52.8, "log10_of_the_rate_per_second_with_1_mol_per_L_of_etchant": {"ωB97M-V": 5.1, "PBE0-D3(BJ)": 4.2, "r²SCAN-D4": 5.3, "LC-ωPBE-D3(BJ)": 4.1, "CCSD(T)": 4.1, "ωB97M-V in C-PCM": 4.5}}], "net_reaction": {"about": "That bond's reaction with the neutral reagent, between separate molecules in the continuum with no explicit water, each at 1 mol/L but for water, which is pure. Against eight measured equilibria, ωB97M-V's net reactions are 28 kJ/mol (109%) too favourable for the four in which HF replaces a borate's OH, and 6 (47%) off on average for the rest.", "smiles": "CN(C)[Si](F)(F)F + O >> CNC + O[Si](F)(F)F", "free_energy_at_25_C_kJ_per_mol": {"ωB97M-V": -48.0, "PBE0-D3(BJ)": -46.5, "r²SCAN-D4": -52.1, "LC-ωPBE-D3(BJ)": -43.3, "CCSD(T)": -49.2, "ωB97M-V in C-PCM": -43.1}, "energy_without_thermal_terms_by_ωB97M-V_kJ_per_mol": -35.3}, "other_saddles_or_held_points": {"about": "These are the structures' own B3LYP-D4 energies, with no thermal terms, above the reactants' complex. None is on the paths above.", "list": [{"between": ["the products' complex", "an adduct"], "is_a_saddle": true, "energy_kJ_per_mol": -115.0, "changing_bonds_ang": ["N–Si 3.12"]}, {"between": ["intermediate 3", "an adduct"], "is_a_saddle": true, "energy_kJ_per_mol": -68.1, "changing_bonds_ang": ["Si–O 2.56"]}, {"between": ["an adduct", "an adduct"], "is_a_saddle": true, "energy_kJ_per_mol": -67.2, "changing_bonds_ang": ["O–H 1.62", "O–H 1.13", "O–H 1.31"]}, {"between": ["intermediate 3", "an adduct"], "is_a_saddle": true, "energy_kJ_per_mol": -66.8, "changing_bonds_ang": ["Si–O 2.24"]}, {"between": ["intermediate 2", "an adduct"], "is_a_saddle": true, "energy_kJ_per_mol": -65.4, "changing_bonds_ang": ["Si–O 2.78"]}, {"between": ["intermediate 1", "an adduct"], "is_a_saddle": true, "energy_kJ_per_mol": -13.5, "changing_bonds_ang": ["O–H 1.12", "O–H 1.46", "O–H 1.33", "O–H 1.05"]}, {"between": ["the reactants' complex", "an adduct"], "is_a_saddle": true, "energy_kJ_per_mol": 9.2, "changing_bonds_ang": ["Si–O 2.52"]}]}, "starts_in_the_search": 8491, "series": ["SiF₃ bound to N, in which what changes is the group that leaves", "SiF₃–N(CH₃)₂ with each etchant"], "structures_ang": {"the separate cluster": ["C -0.325 1.297 -0.690", "N -0.006 0.086 0.069", "C 1.265 0.148 0.796", "Si -0.873 -1.321 -0.084", "F -0.450 -2.320 -1.263", "F -0.768 -2.225 1.226", "F -2.416 -1.037 -0.366", "H -1.297 1.203 -1.193", "H 0.445 1.496 -1.456", "H -0.371 2.165 -0.011", "H 1.251 0.993 1.505", "H 1.438 -0.775 1.367", "H 2.110 0.291 0.101"], "the reactants' complex": ["C 0.634 -1.092 2.536", "N -0.138 -0.965 1.291", "C -1.538 -0.570 1.498", "Si 0.352 -1.768 -0.089", "F 0.201 -3.360 -0.090", "F 1.900 -1.535 -0.375", "F -0.473 -1.284 -1.358", "O -2.029 1.772 -1.586", "O 0.546 2.030 -1.919", "O 1.496 0.155 -3.461", "O 1.082 1.820 0.641", "H 0.202 -1.866 3.194", "H 0.625 -0.131 3.075", "H 1.679 -1.355 2.322", "H -2.070 -1.307 2.125", "H -2.064 -0.482 0.538", "H -1.573 0.409 2.002", "H -2.125 1.520 -0.656", "H 0.763 2.910 -2.259", "H -1.026 1.889 -1.718", "H 0.866 -0.574 -3.367", "H 1.124 0.894 -2.866", "H 0.894 1.922 -0.350", "H 0.673 0.968 0.873"], "saddle 1": ["C 0.047 -0.445 -1.943", "N 0.373 0.719 -1.126", "C 1.739 0.720 -0.602", "Si -0.693 1.939 -0.719", "F 0.124 3.327 -0.935", "F -1.929 2.148 -1.709", "F -1.134 2.205 0.801", "O 0.673 0.309 2.904", "O 0.971 -2.969 0.799", "O -0.904 -1.324 1.601", "O -2.275 -0.020 -0.149", "H 0.029 -1.371 -1.344", "H 0.806 -0.562 -2.735", "H -0.932 -0.327 -2.422", "H 1.933 1.618 0.002", "H 2.473 0.698 -1.427", "H 1.914 -0.163 0.038", "H 1.304 0.613 2.237", "H 0.237 -2.333 1.097", "H 1.462 -2.478 0.126", "H -1.480 -1.798 2.218", "H 0.053 -0.321 2.403", "H -3.027 0.368 0.322", "H -1.764 -0.553 0.565"], "intermediate 1": ["C -1.980 0.756 0.136", "N -0.776 0.068 0.621", "C -1.152 -1.192 1.279", "Si 0.609 0.989 1.191", "F 1.504 -0.455 1.549", "F 0.707 1.358 2.798", "F -0.114 2.497 0.914", "O 0.032 -0.938 -1.855", "O 2.184 -2.184 -0.539", "O 0.931 1.663 -2.517", "O 1.846 1.463 0.146", "H -2.590 0.045 -0.447", "H -1.720 1.595 -0.519", "H -2.609 1.139 0.961", "H -1.742 -1.814 0.584", "H -0.267 -1.761 1.580", "H -1.776 -1.014 2.176", "H -0.735 -1.420 -2.197", "H 2.040 -1.661 0.273", "H 1.463 -1.868 -1.124", "H 1.295 1.748 -1.610", "H 0.548 0.761 -2.499", "H 2.552 0.806 0.059", "H -0.250 -0.581 -0.961"], "saddle 2": ["C -0.071 -1.957 1.018", "N -0.226 -0.507 0.772", "C -1.590 -0.062 1.144", "Si 1.104 0.595 1.352", "F 0.796 1.616 2.615", "F 1.682 -0.518 2.494", "F 0.489 1.819 0.328", "O 2.184 0.901 -2.201", "O -2.192 1.284 -2.212", "O 2.532 0.502 0.520", "O -0.118 -0.323 -1.737", "H -0.824 -2.496 0.422", "H 0.928 -2.286 0.705", "H -0.213 -2.203 2.080", "H -2.329 -0.651 0.579", "H -1.772 -0.209 2.221", "H -1.720 0.998 0.897", "H -2.600 1.401 -1.342", "H -1.424 0.662 -2.044", "H 1.299 0.431 -2.099", "H 2.487 0.843 -0.403", "H 1.965 1.783 -2.535", "H -0.169 -0.411 -0.469", "H -0.218 -1.213 -2.105"], "intermediate 2": ["C -0.289 -0.264 1.449", "N 0.530 0.613 0.576", "C 1.784 0.997 1.272", "Si -0.489 2.139 -0.213", "F -0.698 2.633 1.340", "F 0.911 2.519 -0.979", "F -1.182 3.583 -0.742", "O -1.275 -1.174 -1.702", "O -1.562 1.188 -0.955", "O -1.285 -3.345 -0.208", "O 1.313 -1.038 -1.754", "H -0.536 0.273 2.374", "H 0.279 -1.172 1.701", "H -1.213 -0.547 0.935", "H 1.544 1.618 2.145", "H 2.428 1.561 0.588", "H 2.313 0.093 1.608", "H -1.712 -1.281 -2.558", "H -1.431 0.173 -1.243", "H 0.822 0.041 -0.236", "H -0.900 -3.053 0.631", "H -1.305 -2.513 -0.780", "H 1.649 -1.889 -1.437", "H 0.304 -1.156 -1.813"], "saddle 3": ["C -1.772 0.830 0.151", "N -0.614 -0.015 0.540", "C -1.089 -1.202 1.297", "Si 0.844 1.004 1.416", "F 1.635 -0.432 1.555", "F -0.268 1.382 2.560", "F 2.030 1.751 2.347", "O 0.297 -0.955 -2.035", "O 1.979 -2.429 -0.561", "O 0.504 1.439 -2.315", "O 1.118 1.940 0.121", "H -2.455 0.248 -0.485", "H -1.427 1.710 -0.403", "H -2.308 1.155 1.052", "H -1.856 -1.729 0.711", "H -0.252 -1.881 1.488", "H -1.526 -0.879 2.252", "H -0.467 -1.299 -2.518", "H 1.987 -1.910 0.260", "H 1.345 -1.926 -1.142", "H 1.286 1.627 -2.852", "H 0.397 0.222 -2.244", "H 0.833 1.733 -0.845", "H -0.222 -0.386 -0.351"], "intermediate 3": ["C 0.790 1.666 0.337", "N 0.539 0.499 1.213", "C 1.440 0.526 2.388", "Si 0.474 -1.285 0.194", "F 2.061 -0.980 -0.116", "F 0.664 -2.847 -0.437", "F 0.126 -1.926 1.669", "O -2.681 0.775 0.073", "O -0.155 0.479 -3.043", "O -2.197 -2.447 -2.143", "O -0.697 -0.769 -0.749", "H 1.805 1.595 -0.075", "H 0.702 2.599 0.913", "H 0.065 1.673 -0.483", "H 1.188 -0.297 3.067", "H 1.343 1.484 2.922", "H 2.478 0.412 2.048", "H -1.917 0.204 -0.238", "H -0.335 0.027 -2.171", "H 0.282 1.308 -2.801", "H -2.353 1.682 -0.008", "H -1.612 -3.122 -2.516", "H -1.592 -1.850 -1.611", "H -0.418 0.596 1.566"], "held point 1": ["C -1.066 -1.439 -0.142", "N 0.344 -1.491 0.209", "C 0.728 -2.714 0.896", "Si 1.042 0.932 1.772", "F 2.373 0.026 1.735", "F 1.492 2.027 2.891", "F -0.058 0.127 2.628", "O -1.930 2.252 -0.069", "O 1.196 0.852 -1.999", "O -1.429 1.548 -2.754", "O 0.598 1.639 0.459", "H -1.679 -1.411 0.775", "H -1.276 -0.526 -0.717", "H -1.406 -2.311 -0.741", "H 0.464 -3.638 0.338", "H 1.814 -2.720 1.074", "H 0.224 -2.766 1.876", "H -0.982 2.047 0.179", "H 1.853 1.479 -2.335", "H 1.024 1.136 -1.053", "H -2.029 3.204 0.077", "H -1.715 1.835 -1.858", "H -0.493 1.285 -2.608", "H 0.911 -1.371 -0.630"], "the products' complex": ["C 1.505 -1.057 0.944", "N 0.383 -1.815 0.391", "C 0.732 -2.584 -0.803", "Si -2.013 1.120 0.659", "F -1.640 0.146 2.031", "F -2.463 2.142 -0.627", "F -3.610 0.969 1.050", "O 0.969 3.123 -0.474", "O -1.343 0.037 -0.397", "O 0.351 1.027 -2.265", "O -1.124 2.395 1.309", "H 1.823 -0.291 0.218", "H 2.380 -1.695 1.175", "H 1.189 -0.545 1.864", "H -0.139 -3.167 -1.138", "H 1.017 -1.894 -1.613", "H 1.578 -3.278 -0.633", "H 0.256 2.940 0.175", "H -0.756 -0.713 -0.009", "H -0.304 0.641 -1.625", "H 0.847 2.423 -1.152", "H 1.047 0.356 -2.337", "H -0.706 2.169 2.152", "H 0.019 -2.447 1.106"]}, "run_times": ["search by a learned potential (OrbMol-v2) plus a model of solvation (24 atoms): 622 s on 32 vCPUs (Intel Xeon).", "convergence of saddles, with the descents to their ends, by B3LYP-D4 in C-PCM water, in PySCF, 14 runs (24 atoms): 258 to 891 s each on 8 vCPUs (AMD EPYC, Intel Xeon).", "relaxation of the lowest candidates by B3LYP-D4 in C-PCM water, in PySCF, 6 runs (24 atoms): 270 to 408 s each on 8 vCPUs (AMD EPYC, Intel Xeon).", "vibrations by B3LYP-D4 in C-PCM water, in PySCF, 9 runs (24 atoms): 504 to 847 s each on 16 vCPUs (AMD EPYC, Intel Xeon).", "def2-TZVPD single points in PySCF, in four functionals in SMD water, and in ωB97M-V also in C-PCM and a vacuum, 20 runs (3 to 24 atoms): 18 to 1,197 s each on 4 vCPUs (AMD EPYC, Intel Xeon).", "search by a learned potential (OrbMol-v2) plus a model of solvation, 2 runs (11 to 13 atoms): 23 to 298 s each on 16 vCPUs (AMD EPYC).", "relaxation of the lowest candidates by B3LYP-D4 in C-PCM water, in PySCF, 5 runs (3 to 13 atoms): 16 to 108 s each on 4 vCPUs (AMD EPYC, Intel Xeon).", "vibrations by B3LYP-D4 in C-PCM water, in PySCF, 5 runs (3 to 13 atoms): 7 to 306 s each on 4 vCPUs (AMD EPYC).", "search by a learned potential (OrbMol-v2) plus a model of solvation, 3 runs (3 to 10 atoms): 10 to 93 s each on 4 vCPUs (AMD EPYC)."]}